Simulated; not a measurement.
{"formula": "NiRuF5", "space_group": "C2/c", "property": "band gap", "method": {"name": "HSE06, without phonons or spin–orbit coupling", "program": "dft", "known_error": "In our tests on 44 magnetic insulators of 3d metals, HSE06 missed the measured gap, mostly an edge of absorption, by 0.7 eV on average, and was usually too wide."}, "notes": ["Whether the gap is direct is judged in the zone of the magnetic cell, which is twice as large as the crystal's primitive cell and folds its bands.", "Excitations within a partly filled d shell can absorb light far below this gap.", "An atomic sphere holds only a third to three quarters of a 4d or 5d ion's spin.", "The remaining notes are on the crystal's structure and ground state.", "r²SCAN+U can choose the wrong magnetic order, or give one to a crystal that really has none."], "caution": "The crystal's structure or ground state is in some doubt; see the notes after the results.", "values": {"band_gap_eV": 2.56, "gap_type": "indirect, but nearly direct", "least_direct_gap_eV": 2.57, "sizes_of_the_largest_moments_within_atomic_spheres_μB": {"Ni": 1.73, "Ru": 0.64}}, "structure": {"cell": {"a": 7.83, "b": 6.932, "c": 7.922, "beta": 116.93}, "sites": [["Ni", "4e", 0, 0.0954, 0.25], ["Ru", "4c", 0.25, 0.25, 0], ["F", "4e", 0, 0.7916, 0.25], ["F", "8f", 0.1097, 0.2862, 0.15], ["F", "8f", 0.2105, 0.0317, 0.4992]], "relaxed_in": "r²SCAN+U (U = 2.4 eV on Ni)", "starting_structure": "a calculated one from the Alexandria database"}, "ground_state": {"method": "r²SCAN+U", "program": "dft", "energy_above_hull_meV_per_atom": 172, "band_gap_eV": 0.75, "magnetic_order": "antiferromagnetic", "kind_of_order_is_decided_in_this_method": false}, "notes_on_the_results": {"notes": ["The remaining notes are on the crystal's structure and ground state.", "The magnetic order is undecided, since the lowest states are too close to rank with confidence.", "The ground state leaves out spin–orbit coupling, which is strong on Ru, and can change or remove the moments, and with them the order and any gap."]}, "run_times": {"this_property": ["HSE06 single point with band energies (28 atoms, 3×3×3 k-mesh, bands at 7 k-points, spin-polarised): 3.0 min on 16 vCPUs (AMD EPYC)."]}}